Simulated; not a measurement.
{"formula": "Sr2Zn2O2SeS", "space_group": "P3m1", "property": "electric field gradients and quadrupole couplings", "method": {"name": "r²SCAN", "program": "dft", "known_error": "In our tests on 74 crystals, 83 quadrupole couplings of various elements lay typically 10% from the measured ones, and within 25% four times in five, though small ones can be far off."}, "notes": ["The gradients are for atoms at rest. Vzz is the tensor's principal value of largest size. A coupling is the size of eQVzz/h, for the isotope's tabulated quadrupole moment Q (Stone, IAEA, INDC(NDS)-0833, 2021). A site's number counts its element's sites in the structure's order.", "The remaining notes are on the crystal's structure and ground state.", "The gap in r²SCAN is typically 20 to 30% too narrow, by our tests."], "structure": {"cell": {"a": 3.968, "c": 11.684}, "sites": [["Sr", "1a", 0, 0, 0], ["Sr", "1b", "1/3", "2/3", 0.4887], ["Zn", "1c", "2/3", "1/3", 0.2643], ["Zn", "1c", "2/3", "1/3", 0.7754], ["O", "1c", "2/3", "1/3", 0.4257], ["O", "1c", "2/3", "1/3", 0.9369], ["Se", "1a", 0, 0, 0.6931], ["S", "1b", "1/3", "2/3", 0.1945]], "relaxed_in": "r²SCAN", "starting_structure": "a calculated one from the Open Quantum Materials Database"}, "values": {"sites": {"Sr1": {"Vzz_1e21_V_per_m2": 9.88, "asymmetry": 0.0, "isotope": "87Sr", "quadrupole_coupling_size_MHz": 72.9, "highest_NQR_line_MHz": 12.1}, "Sr2": {"Vzz_1e21_V_per_m2": 9.37, "asymmetry": 0.0, "isotope": "87Sr", "quadrupole_coupling_size_MHz": 69.1, "highest_NQR_line_MHz": 11.5}, "Zn1": {"Vzz_1e21_V_per_m2": -6.98, "asymmetry": 0.0, "Vzz_axis": "along c (towards a neighbouring O)", "isotope": "67Zn", "quadrupole_coupling_size_MHz": 20.6, "highest_NQR_line_MHz": 6.18}, "Zn2": {"Vzz_1e21_V_per_m2": -6.96, "asymmetry": 0.0, "Vzz_axis": "along c (towards a neighbouring O)", "isotope": "67Zn", "quadrupole_coupling_size_MHz": 20.5, "highest_NQR_line_MHz": 6.16}, "O1": {"Vzz_1e21_V_per_m2": 5.53, "asymmetry": 0.0, "isotope": "17O", "quadrupole_coupling_size_MHz": 3.42, "highest_NQR_line_MHz": 1.03}, "O2": {"Vzz_1e21_V_per_m2": 5.68, "asymmetry": 0.0, "isotope": "17O", "quadrupole_coupling_size_MHz": 3.52, "highest_NQR_line_MHz": 1.06}, "Se": {"Vzz_1e21_V_per_m2": -7.39, "asymmetry": 0.0}, "S": {"Vzz_1e21_V_per_m2": -6.24, "asymmetry": 0.0, "isotope": "33S", "quadrupole_coupling_size_MHz": 10.5, "highest_NQR_line_MHz": 5.23}}}, "ground_state": {"method": "r²SCAN", "program": "dft", "energy_above_hull_meV_per_atom": 3, "magnetic_order": "none"}, "run_times": {"this_property": ["r²SCAN single point with electric field gradients (8 atoms, 288 k-points): 11 s on 4 vCPUs (AMD EPYC)."]}}